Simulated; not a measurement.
{"formula": "BaZr(PO4)2", "space_group": "P-3", "property": "electric field gradients and quadrupole couplings", "method": {"name": "r²SCAN", "program": "dft", "known_error": "In our tests on 74 crystals, 83 quadrupole couplings of various elements lay typically 10% from the measured ones, and within 25% four times in five, though small ones can be far off."}, "notes": ["The gradients are for atoms at rest. Vzz is the tensor's principal value of largest size. A coupling is the size of eQVzz/h, for the isotope's tabulated quadrupole moment Q (Stone, IAEA, INDC(NDS)-0833, 2021). A site's number counts its element's sites in the structure's order.", "The remaining notes are on the crystal's structure and ground state.", "The gap in r²SCAN is typically 20 to 30% too narrow, by our tests."], "values": {"sites": {"Ba": {"Vzz_1e21_V_per_m2": 2.97, "asymmetry": 0.0, "isotope": "137Ba", "quadrupole_coupling_size_MHz": 17.0, "highest_NQR_line_MHz": 8.48}, "Zr": {"Vzz_1e21_V_per_m2": -5.07, "asymmetry": 0.0, "isotope": "91Zr", "quadrupole_coupling_size_MHz": 21.6, "highest_NQR_line_MHz": 6.47}, "P": {"Vzz_1e21_V_per_m2": -3.12, "asymmetry": 0.0}, "O1": {"Vzz_1e21_V_per_m2": 7.33, "asymmetry": 0.0, "Vzz_axis": "along c (towards a neighbouring P)", "isotope": "17O", "quadrupole_coupling_size_MHz": 4.54, "highest_NQR_line_MHz": 1.36}, "O2": {"Vzz_1e21_V_per_m2": 8.66, "asymmetry": 0.11, "Vzz_axis": "towards a neighbouring P", "isotope": "17O", "quadrupole_coupling_size_MHz": 5.36, "highest_NQR_line_MHz": 1.6}}}, "structure": {"cell": {"a": 5.143, "c": 7.669}, "sites": [["Ba", "1a", 0, 0, 0], ["Zr", "1b", 0, 0, 0.5], ["P", "2d", "1/3", "2/3", 0.2605], ["O", "2d", "1/3", "2/3", 0.064], ["O", "6g", 0.1028, 0.3532, 0.3313]], "relaxed_in": "r²SCAN", "starting_structure": "a calculated one from the Alexandria database"}, "ground_state": {"method": "r²SCAN", "program": "dft", "energy_above_hull_meV_per_atom": 0, "magnetic_order": "none"}, "notes_on_the_results": {"notes": ["By Löwdin's projections, O1's p orbital along the axis of Vzz holds 1.57 electrons, and the two across it 1.75 each on average; O2's p orbital along the axis of Vzz holds 1.55 electrons, and the two across it 1.77 each on average. These counts move charge from anions to cations, so they compare only between sites with like neighbours, and to about 0.03 electron. In our tests such counts followed large changes of a gradient, but not always those of about 10%."]}, "run_times": {"this_property": ["r²SCAN single point with electric field gradients (12 atoms, 245 k-points): 10 s on 4 vCPUs (AMD EPYC).", "r²SCAN single point (12 atoms, 245 k-points): 14 s on 4 vCPUs (AMD EPYC).", "Together these used 96 vCPU-seconds."]}}